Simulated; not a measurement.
{"series": ["HfO2 with 2n Al on cation sites and n anion vacancies, in a cell of 32 formula units, as a (111) film at -2% strain: the number n changes", "Fluorite oxides with 4 Al on cation sites and 2 anion vacancies, in a cell of 32 formula units, as a (111) film at -2% strain: the host changes", "HfO2 with 4 Al on cation sites and 2 anion vacancies, in a cell of 32 formula units, as a (111) film: the strain changes", "HfO2 with 4 X on cation sites and 2 anion vacancies, in a cell of 32 formula units, as a (111) film at -2% strain: the element X changes"], "method": "Plane-wave PAW DFT in our DFT code, with static nuclei, in a neutral periodic cell of 32 formula units, Hf28Al4O62. Structures were searched with the learned potential PET-MAD, which also proposed the steps, and relaxed on r²SCAN+rVV10's forces at the k-point (¼, ¼, ¼). Values in r²SCAN, PBEsol and LDA are each relaxed again in that functional, on its own lattice, and HSE06's are single points on the r²SCAN+rVV10 structures. Energies, gaps and charges are taken on four k-points that include Γ, after a search for lower electronic states, which also tries spin in the main method, and in the others if the gap is narrow. A gap is between the last filled and the first empty level there, a defect's included. The smooth cutoff is centred at 570 eV, or 510 eV in HSE06. The film is a bulk cell with no surfaces, whose plane is held at this strain from the same composition's stress-free polar phase (positive is tensile). It can stretch and shear out of that plane. The polar phase's long axis is a, its polar and spacer layers alternate along b, and its polar axis is c. Space groups are those of the pure oxides. The starting state was tested for a plateau by relaxing its atoms further, towards 0.001 eV/Å, and then its cell if they moved, and any fall of over 0.5 meV per formula unit was kept. The reversed states and any minimum on a route weren't tested so. The cations are in one fixed quasi-random arrangement. Coordinations are Hoppe's effective ones, with their weighted bond lengths. The dopants' and vacancies' sites aren't searched again in the reversed state, so it can differ in energy. Uniform reversal is a climbing elastic band on which the rows of anions along c are held in step, as is the ions' net shift along a and b. The atoms are otherwise free. A barrier is its top over the starting state. That top wasn't tested for a second unstable direction, so a lower way may lie beside it. The polarisation is half the charge that a reversal moves along c, by Berry phases. Those phases, and the images' and the reversed state's energies, are at (¼, ¼, ¼). The steepest slope is the field along c at which the band's own path would run downhill throughout. Nothing is relaxed in a field, so it only estimates the intrinsic coercive field. Real films switch by nuclei and moving walls, at lower fields. The free path holds no atoms, and its barrier depends on the cell's size. It was searched with PET-MAD, on which its way between the saddles rests. The other methods have only the saddle that is highest in the main one.", "known_errors": ["The checks against measurements give mean differences, for r²SCAN+rVV10 unless another method is named. Our marks were set beforehand. A value's is in brackets, and changes between compositions or stresses have to be within 50% of their size, with 80% going the right way.", "The polarisation by the tetragonal route, against spontaneous ones inferred from Y-doped HfO2 films: 12% off on 3 values (mark 20%). This met our marks.", "That polarisation, against √3 times the remanent one of (111) HfO2 films with Ce, Y or Zr: 2.1 times as large on 5 values (mark 20%); the changes are 46% off; 2 of 2 go the right way. This missed our marks. A remanent value counts only the part of a film that is polar and switches.", "The steepest slope of a uniform reversal's energy against its polarisation, on the route where it's least, against the coercive fields along c of (111) HfO2 films with Ce, Y or Zr: 7.7 times as large on 5 values (mark 50%). This missed our marks. Films switch by nuclei and moving walls.", "Barriers have no measured values. Other dopants weren't checked, nor the effects of vacancies or strain.", "VASP's r²SCAN+rVV10 differs by 4% on 22 barriers (of 74 meV per formula unit on average).", "In undoped crystals, on 24 barriers (of 106 meV per formula unit on average), the differences from the RPA are 5% for r²SCAN+rVV10, 7% for r²SCAN, 5% for PBEsol, 9% for LDA and 12% for HSE06.", "The free path is searched twice, the second time harder, and the lower sound one is kept. ", "Our DFT code warns that the Berry phases' mesh is coarse, but 2×2×4 k-points changed 15 polarisations by 0.3% at most.", "Another quasi-random arrangement of the dopants changed 48 uniform barriers by 11% on average, and 37 meV per formula unit at most."], "doubts": ["Some of these results are doubtful; see the notes after them."], "starting_state": {"r²SCAN+rVV10": {"a_b_c_A": [5.194, 4.936, 4.985], "angles_deg": [88.6, 88.8, 88.7], "volume_per_cation_site_A3": 31.93, "by_element": {"Al": {"coordination": 4.9, "bond_A": 1.88, "bader_charge_e": 2.59}, "Hf": {"coordination": 6.4, "bond_A": 2.103, "bader_charge_e": 2.72}, "O": {"coordination": 3.2, "bond_A": 2.071, "bader_charge_e": -1.39}}, "mean_anion_shifts_from_fluorite_A": {"tetragonal_along_a": 0.361, "polar_along_c": 0.222, "antipolar_along_c": 0.273}, "mean_stress_in_the_plane_GPa": -7.8}, "gap_eV": {"r²SCAN+rVV10": 4.21, "HSE06": 5.37}}, "uniform_reversal": {"by the tetragonal structure": {"motion": "The threefold oxygens go back through their fluorite sites, and the same layers end polar.", "barrier_meV_per_formula_unit": {"r²SCAN+rVV10": 15.7, "PBEsol": 14.0, "LDA": 17.3, "HSE06": 7.4}, "HSE06_along_the_band": {"about": "The r²SCAN+rVV10 top is image 2, where the start is 0. HSE06 was run on each inner image whose r²SCAN+rVV10 energy over the start is positive and exceeds 80% of HSE06's at that top, and its highest counts as its top. Its own path wasn't relaxed.", "energy_by_image_meV_per_formula_unit": {"1": 4.8, "2": 7.4, "3": 3.6}}, "polarisation_uC_per_cm2": {"r²SCAN+rVV10": 41.5, "PBEsol": 41.9, "LDA": 45.6}, "steepest_slope_as_a_field_there_and_back_MV_per_cm": {"r²SCAN+rVV10": [12.8, 23.3], "PBEsol": [11.4, 21.5], "LDA": [12.2, 24.4]}, "reversed_state's_energy_meV_per_formula_unit": {"r²SCAN+rVV10": -5.8, "PBEsol": -4.6, "LDA": -2.5}, "r²SCAN+rVV10": {"tetragonal_minimum": "a distorted one, in which only 48% of the Hf and Zr that could have eight bonds keep them", "note": "A structure on the way lies below both polar states, so they're only metastable against it.", "polarisation_normal_to_the_film_uC_per_cm2": 24.8, "anions'_mean_travel_against_the_cations_A": 0.44, "effective_charge_of_an_anion_over_that_travel_e": -1.94, "images": {"charge_switched_uC_per_cm2": [0.0, 7.9, 15.1, 19.0, 24.5, 31.9, 42.1, 46.3, 53.9, 61.6, 69.8, 76.5, 83.0], "energy_meV_per_formula_unit": [0.0, 9.6, 15.8, 13.0, 0.4, -28.3, -35.9, -36.1, -24.3, -6.0, 0.0, -2.6, -5.8], "largest_force_left_eV_per_A": 0.04}}, "top": {"r²SCAN+rVV10": {"a_b_c_A": [5.2, 4.988, 5.002], "angles_deg": [87.8, 88.5, 88.1], "volume_per_cation_site_A3": 32.38, "by_element": {"Al": {"coordination": 4.4, "bond_A": 1.852, "bader_charge_e": 2.59}, "Hf": {"coordination": 6.3, "bond_A": 2.107, "bader_charge_e": 2.72}, "O": {"coordination": 3.0, "bond_A": 2.069, "bader_charge_e": -1.4}}, "mean_anion_shifts_from_fluorite_A": {"tetragonal_along_a": 0.327, "polar_along_c": 0.14, "antipolar_along_c": 0.144}, "mean_stress_in_the_plane_GPa": -3.8}, "gap_eV": {"r²SCAN+rVV10": 4.56, "HSE06": 5.7}}}, "with the layers changing roles": {"motion": "The spacer layers turn polar as the polar ones turn into spacers. Halfway is the Pbcn structure, or the tetragonal one where the antipolar shift vanishes.", "barrier_meV_per_formula_unit": {"r²SCAN+rVV10": 14.0, "r²SCAN": 12.5, "PBEsol": 12.5, "LDA": 13.4, "HSE06": 5.9}, "HSE06_along_the_band": {"about": "The r²SCAN+rVV10 top is image 4, where the start is 0. HSE06 was run on each inner image whose r²SCAN+rVV10 energy over the start is positive and exceeds 80% of HSE06's at that top, and its highest counts as its top. Its own path wasn't relaxed.", "energy_by_image_meV_per_formula_unit": {"2": 3.6, "3": 5.9, "4": 5.6, "5": -0.2}}, "polarisation_uC_per_cm2": {"r²SCAN+rVV10": 38.2, "r²SCAN": 34.7, "PBEsol": 38.9, "LDA": 41.9}, "steepest_slope_as_a_field_there_and_back_MV_per_cm": {"r²SCAN+rVV10": [5.8, 7.5], "r²SCAN": [5.7, 9.1], "PBEsol": [5.5, 8.6], "LDA": [5.8, 8.2]}, "reversed_state's_energy_meV_per_formula_unit": {"r²SCAN+rVV10": -21.1, "r²SCAN": -20.9, "PBEsol": -21.5, "LDA": -21.1}, "antipolar_shift_near_halfway_A": {"r²SCAN+rVV10": 0.08, "r²SCAN": 0.08, "PBEsol": 0.08, "LDA": 0.07}, "r²SCAN+rVV10": {"polarisation_normal_to_the_film_uC_per_cm2": 22.8, "anions'_mean_travel_against_the_cations_A": 0.403, "effective_charge_of_an_anion_over_that_travel_e": -1.95, "images": {"charge_switched_uC_per_cm2": [0.0, 5.3, 10.9, 16.6, 19.8, 27.5, 33.7, 39.9, 47.4, 53.4, 58.7, 63.4, 67.1, 71.9, 76.4], "energy_meV_per_formula_unit": [0.0, 3.1, 9.5, 13.6, 14.2, 8.8, -0.2, -7.2, -9.1, -7.8, -6.9, -7.4, -10.0, -17.0, -21.1], "largest_force_left_eV_per_A": 0.07}}, "top": {"r²SCAN+rVV10": {"a_b_c_A": [5.2, 4.972, 5.007], "angles_deg": [88.0, 88.5, 88.3], "volume_per_cation_site_A3": 32.31, "by_element": {"Al": {"coordination": 4.7, "bond_A": 1.861, "bader_charge_e": 2.59}, "Hf": {"coordination": 6.2, "bond_A": 2.103, "bader_charge_e": 2.72}, "O": {"coordination": 3.0, "bond_A": 2.065, "bader_charge_e": -1.4}}, "mean_anion_shifts_from_fluorite_A": {"tetragonal_along_a": 0.328, "polar_along_c": 0.115, "antipolar_along_c": 0.164}, "mean_stress_in_the_plane_GPa": -5.1}, "gap_eV": {"r²SCAN+rVV10": 4.52, "HSE06": 5.68}}}, "across the cation planes": {"motion": "The threefold oxygens go on through a plane of cations, by the Pbcm structure. That moves charge the opposite way to the other two routes.", "barrier_meV_per_formula_unit": {"r²SCAN+rVV10": 146.8, "r²SCAN": 169.6, "PBEsol": 145.5, "LDA": 131.7, "HSE06": 175.1}, "polarisation_uC_per_cm2": {"r²SCAN+rVV10": 81.8, "r²SCAN": 84.3, "PBEsol": 81.4, "LDA": 80.7}, "steepest_slope_as_a_field_there_and_back_MV_per_cm": {"r²SCAN+rVV10": [17.5, 17.2], "r²SCAN": [19.2, 18.3], "PBEsol": [16.3, 17.0], "LDA": [16.0, 17.1]}, "reversed_state's_energy_meV_per_formula_unit": {"r²SCAN+rVV10": -2.9, "r²SCAN": 2.5, "PBEsol": -1.4, "LDA": -2.8}, "r²SCAN+rVV10": {"polarisation_normal_to_the_film_uC_per_cm2": 48.8, "anions'_mean_travel_against_the_cations_A": 0.829, "effective_charge_of_an_anion_over_that_travel_e": -2.03, "images": {"charge_switched_uC_per_cm2": [0.0, 7.1, 17.1, 31.0, 46.5, 67.7, 92.8, 117.5, 139.7, 155.3, 163.6], "energy_meV_per_formula_unit": [0.0, 6.0, 33.8, 76.7, 108.0, 130.5, 146.7, 120.7, 58.2, 10.8, -2.9], "largest_force_left_eV_per_A": 0.07}}, "top": {"r²SCAN+rVV10": {"a_b_c_A": [5.178, 4.937, 4.892], "angles_deg": [89.7, 90.0, 88.9], "volume_per_cation_site_A3": 31.26, "by_element": {"Al": {"coordination": 4.8, "bond_A": 1.891, "bader_charge_e": 2.59}, "Hf": {"coordination": 6.3, "bond_A": 2.112, "bader_charge_e": 2.71}, "O": {"coordination": 3.0, "bond_A": 2.068, "bader_charge_e": -1.39}}, "mean_anion_shifts_from_fluorite_A": {"tetragonal_along_a": 0.374, "polar_along_c": 0.683, "antipolar_along_c": 0.657}, "mean_stress_in_the_plane_GPa": -2.7}, "gap_eV": {"r²SCAN+rVV10": 3.73, "HSE06": 4.88}}}}, "easiest_uniform_route": {"r²SCAN+rVV10": "with the layers changing roles or by the tetragonal structure (within 2 meV)", "LDA": "with the layers changing roles", "HSE06": "with the layers changing roles or by the tetragonal structure (within 2 meV)"}, "lowest_free_path_found": {"search": "PET-MAD relaxed 14 paths, towards 3 reversed states. The one that was kept, by its r²SCAN+rVV10 top, began as the route with the layers changing roles, taken as a moving front. It has 1 high summit in PET-MAD, of which r²SCAN+rVV10 refined 1.", "barrier_meV_per_formula_unit": {"r²SCAN+rVV10": 0.5}, "note": "Its rows of oxygen are in step at its top, as at a saddle of uniform reversal, though a single atom can lead the motion there. That top is lower than the bands above found.", "PET-MAD": {"deepest_well_on_the_way_under_both_polar_states_meV_per_formula_unit": 29}, "r²SCAN+rVV10": {"barrier_eV_per_cell": 0.02, "rows_of_oxygen_at_the_top": {"under a fifth of the way": 16, "on their way": 0, "over four fifths of the way": 0}}, "top": {"r²SCAN+rVV10": {"a_b_c_A": [5.203, 4.938, 4.996], "angles_deg": [88.5, 88.5, 88.6], "volume_per_cation_site_A3": 32.06, "by_element": {"Al": {"coordination": 4.9, "bond_A": 1.872, "bader_charge_e": 2.59}, "Hf": {"coordination": 6.4, "bond_A": 2.101, "bader_charge_e": 2.72}, "O": {"coordination": 3.1, "bond_A": 2.067, "bader_charge_e": -1.39}}, "mean_anion_shifts_from_fluorite_A": {"tetragonal_along_a": 0.364, "polar_along_c": 0.202, "antipolar_along_c": 0.26}, "mean_stress_in_the_plane_GPa": -7.7}, "gap_eV": {"r²SCAN+rVV10": 4.26, "HSE06": 5.43}}}, "changes": {"the barrier to uniform reversal with the layers changing roles, in meV per formula unit": "Not compared, as the two cases' bands pass by different structures halfway.", "the barrier to uniform reversal across the cation planes, in meV per formula unit": {"r²SCAN+rVV10": -33.4, "r²SCAN": -30.8, "PBEsol": -30.0, "LDA": -33.1, "HSE06": -35.4, "methods_agree_on_the_sign": "yes", "note": "In the other case a lower cell wasn't counted."}, "the polarisation that reverses across the cation planes, in μC/cm²": {"r²SCAN+rVV10": -2.4, "r²SCAN": -2.2, "PBEsol": -1.5, "LDA": -1.3, "methods_agree_on_the_sign": "yes", "note": "In the other case a lower cell wasn't counted."}}, "r²SCAN+rVV10_structure_at_the_top_with_the_layers_changing_roles": {"cell_A": [[10.396, 0.194, 0.158], [0.111, 9.941, 0.158], [0.111, 0.194, 10.012]], "fractional_positions": {"Al": "0.0065 0.9706 0.0221; 0.2259 0.5143 0.2742; 0.5587 0.4754 0.4973; 0.4839 0.7681 0.7717", "Hf": "0.0071 0.9934 0.5004; 0.9847 0.2258 0.2398; 0.9830 0.2490 0.7445; 0.0120 0.4990 0.0059; 0.0025 0.4919 0.4992; 0.9790 0.7319 0.2524; 0.9945 0.7451 0.7514; 0.2520 0.0219 0.2646; 0.2624 0.9933 0.7588; 0.2638 0.2745 0.0427; 0.2647 0.2599 0.5162; 0.2403 0.5043 0.7707; 0.2435 0.7634 0.0200; 0.2559 0.7506 0.4929; 0.4966 0.0146 0.0122; 0.5134 0.9914 0.5104; 0.4959 0.2692 0.2707; 0.4811 0.2512 0.7587; 0.5113 0.5267 0.9905; 0.4846 0.7392 0.2523; 0.7314 0.0019 0.2456; 0.7421 0.0040 0.7607; 0.7614 0.2426 0.9968; 0.7643 0.2300 0.4992; 0.7344 0.5062 0.2448; 0.7405 0.5083 0.7481; 0.7624 0.7485 0.9968; 0.7574 0.7460 0.5163", "O": "0.1431 0.1271 0.1206; 0.1060 0.1369 0.3828; 0.1500 0.1484 0.6638; 0.0851 0.3768 0.1572; 0.1740 0.4043 0.4156; 0.0803 0.4056 0.6684; 0.1582 0.3823 0.9099; 0.1495 0.6163 0.1320; 0.0952 0.6317 0.3790; 0.1604 0.6361 0.6305; 0.1114 0.6434 0.8854; 0.0833 0.8676 0.1485; 0.1621 0.8967 0.4021; 0.0989 0.8949 0.6610; 0.1527 0.9375 0.9187; 0.3971 0.1430 0.1440; 0.3569 0.1294 0.3908; 0.3989 0.1095 0.6410; 0.3377 0.1359 0.8919; 0.3291 0.3902 0.1848; 0.4332 0.3690 0.4335; 0.3341 0.3698 0.6627; 0.4084 0.3791 0.9092; 0.3961 0.6501 0.1014; 0.3338 0.6283 0.3584; 0.3689 0.6353 0.8445; 0.3332 0.8888 0.1396; 0.4084 0.8699 0.3954; 0.3535 0.8344 0.6493; 0.4073 0.8835 0.8879; 0.6416 0.1452 0.1298; 0.6071 0.1286 0.3830; 0.6458 0.1217 0.6288; 0.6024 0.1476 0.8827; 0.5775 0.4104 0.1524; 0.6720 0.3769 0.3951; 0.5899 0.3812 0.6528; 0.6680 0.4057 0.9081; 0.6400 0.6470 0.1244; 0.5858 0.6106 0.3718; 0.6356 0.6110 0.6090; 0.6097 0.6623 0.8645; 0.5719 0.9051 0.1662; 0.6623 0.8825 0.4057; 0.5933 0.8707 0.6635; 0.6645 0.9100 0.9234; 0.8975 0.0880 0.1141; 0.8560 0.0984 0.3723; 0.8988 0.1156 0.6219; 0.8618 0.1199 0.8667; 0.8274 0.3410 0.1589; 0.9252 0.3403 0.4047; 0.8380 0.3587 0.6472; 0.9191 0.3537 0.9085; 0.8890 0.6008 0.1314; 0.8413 0.6054 0.3851; 0.8967 0.6181 0.6316; 0.8607 0.6126 0.8775; 0.8211 0.8399 0.1677; 0.9201 0.8432 0.4156; 0.8423 0.8607 0.6604; 0.9212 0.8577 0.9165"}}, "notes_on_the_results": {"doubts": ["Of two searches for the stress-free polar phase, before any neutral vacancy was added, the less distorted cell was kept, which lay 17% of the way to another phase or variant. The other, at 26%, was 27 meV per formula unit lower in r²SCAN+rVV10.", "In r²SCAN, the reversed state of the route by the tetragonal structure relaxed to a structure nearer to the tetragonal phase. It ended 0.33 Å rms from the pure tetragonal phase, with 2 atoms over 0.7 Å from its sites, and 29% of the way to the Pbcn phase.", "In r²SCAN+rVV10 the band by the tetragonal structure passes through a structure 30 meV per formula unit below both polar states. The barrier that is given counts from the start, and the climb out of that structure is larger.", "The free path reaches the same state as the route with the layers changing roles over a lower top whose rows are also in step, so that band's barrier may be only an upper bound. The rest of the free path needn't be uniform, though.", "In PET-MAD the free path passes through a structure 29 meV per formula unit below both polar states. The barrier that is given counts from the start, and the climb out of that structure is larger.", "The structure found as the free path's top lies no higher than an end of its path in HSE06 (-2.4 meV per formula unit), so it's no top there, and isn't given as a barrier.", "r²SCAN+rVV10 found no saddle near the free path's top, which was only relaxed across PET-MAD's path, and wasn't relaxed in other functionals."]}, "run_times": ["tighter r²SCAN+rVV10 relaxations of the phases in our DFT code, 6 runs (94 atoms): 72 to 219 s each on 8 vCPUs (AMD EPYC 9755, Intel Xeon).", "one route's r²SCAN+rVV10 relaxations and elastic bands in our DFT code, with starts and steps from PET-MAD, 4 runs (94 atoms): 1,199 to 2,768 s each on 8 vCPUs (AMD EPYC 9755).", "a search for paths with PET-MAD, and its r²SCAN+rVV10 saddles in our DFT code, 2 runs (94 atoms): 1,262 to 2,172 s each on 16 vCPUs (AMD EPYC 9755).", "r²SCAN+rVV10 single points in our DFT code, with a search for lower electronic states and Bader charges (94 atoms): 2,121 s on 8 vCPUs (AMD EPYC 9755).", "the phases, bands and saddle relaxed again in r²SCAN, in our DFT code, with steps from PET-MAD (94 atoms): 2,871 s on 8 vCPUs (AMD EPYC 9755).", "tighter r²SCAN relaxations of the phases in our DFT code (94 atoms): 355 s on 8 vCPUs (AMD EPYC 9755).", "r²SCAN single points in our DFT code, with a search for lower electronic states (94 atoms): 770 s on 8 vCPUs (AMD EPYC 9755).", "the phases, bands and saddle relaxed again in PBEsol, in our DFT code, with steps from PET-MAD (94 atoms): 1,995 s on 8 vCPUs (AMD EPYC 9755).", "tighter PBEsol relaxations of the phases in our DFT code (94 atoms): 283 s on 8 vCPUs (AMD EPYC 9755).", "PBEsol single points in our DFT code, with a search for lower electronic states (94 atoms): 188 s on 8 vCPUs (AMD EPYC 9755).", "the phases, bands and saddle relaxed again in LDA, in our DFT code, with steps from PET-MAD (94 atoms): 2,680 s on 8 vCPUs (AMD EPYC 9755).", "tighter LDA relaxations of the phases in our DFT code (94 atoms): 289 s on 8 vCPUs (AMD EPYC 9755).", "LDA single points in our DFT code, with a search for lower electronic states (94 atoms): 217 s on 8 vCPUs (AMD EPYC 9755).", "HSE06 single points in our DFT code, with a search for lower electronic states, 3 runs (94 atoms): 30 to 87 s each on one H100.", "r²SCAN+rVV10 single points in our DFT code, with a search for lower electronic states and Berry phases (94 atoms): 2,546 s on 8 vCPUs (AMD EPYC 9755).", "r²SCAN single points in our DFT code, with a search for lower electronic states and Berry phases (94 atoms): 1,694 s on 8 vCPUs (AMD EPYC 9755).", "PBEsol single points in our DFT code, with a search for lower electronic states and Berry phases (94 atoms): 872 s on 8 vCPUs (AMD EPYC 9755).", "LDA single points in our DFT code, with a search for lower electronic states and Berry phases (94 atoms): 762 s on 8 vCPUs (AMD EPYC 9755)."]}